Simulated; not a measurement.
{"formula": "LaRhGeO", "space_group": "P4/nmm", "property": "Bader charges", "method": {"name": "r²SCAN, with Bader's analysis of the density", "program": "our DFT code", "known_error": "In our tests on over 100 crystals, our DFT code's and VASP's mean charges of an element differed by 0.01 e in the median, and by about 0.3 e at most, in perchlorates, where our DFT code's match a calculation with all the electrons."}, "notes": ["A Bader charge is not an oxidation state: in a salt it's usually smaller, and in an alloy it also counts how the atoms share the space.", "Our own script averages the atoms' charges, and gives any maximum of the density on a bond between two like atoms of a non-metal or metalloid to those atoms.", "Electrons between the atoms, as in an electride, count as an atom's unless the density has a maximum there."], "structure": {"origin_choice": 2, "cell": {"a": 4.123, "c": 8.711}, "sites": [["La", "2c", 0.25, 0.25, 0.3628], ["Rh", "2a", 0.75, 0.25, 0], ["Ge", "2c", 0.25, 0.25, 0.8525], ["O", "2b", 0.75, 0.25, 0.5]], "relaxed_in": "r²SCAN", "starting_structure": "a calculated one, made by putting other elements into a structure from the Materials Project or the Crystallography Open Database and relaxing it with the learned potential PET-OMat"}, "values": {"mean_charges_e": {"La": 2.0, "Rh": -0.56, "Ge": -0.09, "O": -1.35}, "mean_basin_volumes_Å3": {"La": 19.9, "Rh": 19.8, "Ge": 20.8, "O": 13.6}}, "ground_state": {"method": "r²SCAN", "program": "our DFT code", "energy_above_hull_meV_per_atom": 0, "magnetic_order": "none"}, "run_times": {"this_property": ["Our DFT code, r²SCAN single point with Bader charges (8 atoms, 576 k-points): 27 s on 4 vCPUs (AMD EPYC)."]}}